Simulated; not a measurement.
{"formula": "CsRbRhF6", "space_group": "P3m1", "property": "relaxed structure and formation energy", "method": {"name": "r²SCAN", "program": "dft", "known_error": "On oxides and halides in our tests, it missed measured formation enthalpies by 0.07 eV per atom and volumes by 1% on average. Its competing phases and elements may have used any of our builds. Put on one zero, their energies agreed within 0.13 meV per atom in nine of ten, but about one magnetic run in fifty ended in another state."}, "notes": ["A learned potential took the relaxation's first steps, and DFT finished it. No distortion of lower symmetry was looked for, except any that an order of spins or orbitals brings, so the crystal may be unstable against one.", "The hull is built from a list of measured and predicted phases of these elements, in the same method. Most of those were relaxed by a learned potential and then loosely by DFT, which in a few left the potential's cell as it was.", "In our tests the cohesive energies of 22 transition metals missed by 0.4 eV per atom on average, and a compound carries its elements' errors in proportion.", "A label such as F1 counts that element's sites, in the structure's order.", "The formation energy is relative to bcc Cs, bcc Rb, fcc Rh and F₂ molecules.", "Our list of phases has no other structure of this formula, so none was compared.", "Its gap is called direct or indirect in the zone of the magnetic cell, which is twice as large as the crystal's primitive cell and folds its bands.", "The calculation leaves out spin–orbit coupling, which is strong on Rh, and can change or remove the moments, and with them the order and any gap.", "r²SCAN can choose the wrong magnetic order, or give one to a crystal that really has none."], "caution": "Some of these results are doubtful; see the notes after them.", "values": {"formation_energy_eV_per_atom": -2.462, "energy_above_hull_meV_per_atom": 7, "cohesive_energy_eV_per_atom": 3.81, "band_gap_eV": 0.52, "gap_is_direct": false, "least_direct_gap_eV": 0.56, "density_g_per_cm3": 4.6, "volume_Å3_per_atom": 17.45, "magnetic_order": "antiferromagnetic", "kind_of_order_is_decided_in_this_method": true, "net_moment_μB_per_formula_unit": 0.0, "dimensions_of_bonding": 3, "is_polar": true, "nearest_neighbours_Å": {"Rh–F": 1.92, "Cs–F": 3.05, "Rb–F": 3.06}, "neighbours": {"Cs": "12 F (3 at 3.05, 6 at 3.07 and 3 at 3.18 Å) [CsF₁₂ anticuboctahedron]", "Rb": "12 F (6 at 3.06, 3 at 3.10 and 3 at 3.11 Å) [RbF₁₂ anticuboctahedron]", "Rh": "6 F (3 at 1.92 and 3 at 1.93 Å) [RhF₆ octahedron]", "F1": "1 Rh at 1.93 Å, 2 Cs at 3.07 Å and 2 Rb at 3.10 and 3.11 Å", "F2": "1 Rh at 1.92 Å, 2 Cs at 3.05 and 3.18 Å and 2 Rb at 3.06 Å"}, "shortest_distances_of_other_pairs_Å": {"Rb–Rh": 3.77, "Cs–Rh": 3.8}, "lowest_mixture_of_other_formulas": [{"formula": "Cs2RhF6", "space_group": "P-3m1", "share_of_atoms": 0.5, "formation_energy_eV_per_atom": -2.474, "structure_is_from": "the Materials Project"}, {"formula": "Rb2RhF6", "space_group": "P-3m1", "share_of_atoms": 0.5, "formation_energy_eV_per_atom": -2.463, "structure_is_from": "the Materials Project"}], "energy_above_that_mixture_meV_per_atom": 7}, "structure": {"cell": {"a": 6.077, "c": 4.911}, "sites": [["Cs", "1a", 0, 0, 0], ["Rb", "1b", "1/3", "2/3", 0.4211], ["Rh", "1c", "2/3", "1/3", 0.703], ["F", "3d", 0.5138, 0.4862, 0.9189], ["F", "3d", 0.8177, 0.1823, 0.4834]], "relaxed_in": "r²SCAN", "before_relaxation": {"source": "a calculated one from the Alexandria database", "space_group": "P3m1", "cell": {"a": 6.181, "c": 5.088}, "sites": [["Cs", "1a", 0, 0, 0], ["Rb", "1b", "1/3", "2/3", 0.4274], ["Rh", "1c", "2/3", "1/3", 0.6975], ["F", "3d", 0.5139, 0.4861, 0.9098], ["F", "3d", 0.8183, 0.1817, 0.4828]]}}, "notes_on_the_results": {"notes": ["Without a U, the gap in r²SCAN of a compound with moments on an open d shell can be several times too narrow."]}, "run_times": {"relaxation_and_ground_state": ["The learned potential PET-MAD, first guess at the structure, which DFT may not use (9 atoms): 16 s on 4 vCPUs (AMD EPYC).", "r²SCAN single point, 7 runs: from 9 s (9 atoms, 150 k-points, light settings) to 41 s (9 atoms, 252 k-points, spin-polarised) on 4 vCPUs (Intel Xeon), summing to 2.7 min.", "r²SCAN single point, 3 runs (18 atoms, spin-polarised): from 18 s (72 k-points, light settings) to 27 s (144 k-points) on 16 vCPUs (Intel Xeon), summing to 64 s.", "r²SCAN relaxation (9 atoms, 150 k-points, spin-polarised, 6 steps): 7 s on 16 vCPUs (AMD EPYC).", "r²SCAN single point with band energies, 2 runs (18 atoms, 144 k-points, spin-polarised): 25 s (bands at 68 k-points) and 34 s (bands at 46 k-points) on 16 vCPUs (Intel Xeon).", "Together these used 47 vCPU-minutes."]}}